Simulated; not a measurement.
{"formula": "Gd2Zr2O5Se2", "space_group": "I4/mmm", "property": "effective masses", "method": {"name": "r²SCAN without spin–orbit coupling or phonons, as the bare bands' conductivity masses, averaged over each edge's carriers at 300 K", "program": "The DFT code and BoltzTraP2 26.3.1", "known_error": "We have no test on magnets, whose masses depend strongly on the functional."}, "notes": ["A carrier's mass is the harmonic mean over directions.", "The distance to the next band is the least at one k-point, among the states within 0.1 eV of the edge.", "Spin–orbit coupling on its heavy atoms can change the masses markedly.", "The moments are held in their order, which a real crystal may have lost at 300 K. Another order, even of nearly the same energy, can halve or double a heavy mass.", "Values are capped at 50 mₑ. A heavier mass is only rough, and the interpolation's noise can make it far too light.", "The remaining notes are on the crystal's structure and ground state.", "The gap in r²SCAN is typically 20 to 30% too narrow, by our tests.", "r²SCAN can choose the wrong magnetic order, or give one to a crystal that really has none."], "structure": {"cell": {"a": 3.983, "c": 24.544}, "sites": [["Gd", "4e", 0, 0, 0.3335], ["Zr", "4e", 0, 0, 0.0797], ["O", "2a", 0, 0, 0], ["O", "8g", 0, 0.5, 0.1034], ["Se", "4e", 0, 0, 0.2064]], "relaxed_in": "r²SCAN", "starting_structure": "a calculated one from the Alexandria database"}, "values": {"electron_mass_mₑ": 1.0, "electron_masses_by_direction_mₑ": {"in the ab plane": 0.67, "along c": "over 50"}, "electron_density_of_states_mass_mₑ": 2.0, "effective_density_of_conduction_states_at_300_K_per_cm3": 7.1e+19, "distance_to_the_next_conduction_band_of_its_spin_eV": 0.02, "hole_mass_mₑ": 0.72, "hole_masses_by_direction_mₑ": {"in the ab plane": 0.48, "along c": "over 50"}, "hole_density_of_states_mass_mₑ": 2.1, "effective_density_of_valence_states_at_300_K_per_cm3": 7.9e+19, "distance_to_the_next_valence_band_of_its_spin_eV": 0.0}, "ground_state": {"method": "r²SCAN", "program": "dft", "energy_above_hull_meV_per_atom": 25, "magnetic_order": "antiferromagnetic"}, "notes_on_the_results": {"notes": ["Electrons: 0.67 mₑ in the ab plane and 1400 along c, with a harmonic mean of 1.00. Their density-of-states mass, with all bands and valleys, is 2.00 mₑ. At the edge's own wavevector, the next band of its spin lies 0.03 eV higher. Among the states within 0.1 eV of the edge, that vertical distance falls to about 0.02 eV.", "Holes: 0.48 mₑ in the ab plane and over 1900 along c, with a harmonic mean of 0.72. Their density-of-states mass, with all bands and valleys, is 2.15 mₑ. Two bands of one spin meet at the edge, to within 5 meV.", "The magnetic cell is twice as large as the crystal's primitive cell. That folds the bands, so the next band can be the same one, brought from another wavevector."]}, "run_times": {"this_property": ["r²SCAN single point with band energies, 6 runs (22 atoms, 100 k-points, spin-polarised): from 47 s to 2.5 min (both of those: bands at 320 k-points) on 16 vCPUs, summing to 8.9 min.", "BoltzTraP2, band interpolation and Boltzmann transport (22 atoms, 32 bands, 596 irreducible k-points): 69 s on 4 vCPUs (AMD EPYC).", "Together these used 2.4 vCPU-hours."]}}